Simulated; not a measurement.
{"formula": "Ca7SnGe2N2", "space_group": "Cmmm", "property": "orbital make-up of the electronic states", "method": {"name": "r²SCAN, with Löwdin's projections of the states", "program": "our DFT code", "known_error": "In our tests on 61 crystals, our DFT code and VASP agreed within 0.05 eV on a centre and 1 point on a share nine times in ten, but another choice of orbitals often changes a share by 10 to 60% of itself, and typically moves a centre by 0.1 eV, or by 0.3 for an early metal's d and 0.7 for a metal's p."}, "notes": ["Our DFT code projects the states on free atoms' orbitals, made orthogonal by Löwdin's method, and our own script averages over energy, so counts and shares are approximate.", "A shell's centre is the mean energy of the middle 80% of its filled states, over all its element's atoms, and its marks are the means around their 10% and 90% points. Its count includes its share of the bonds, so a formally empty shell has one too.", "What a shell has below the lowest energy that is counted, as in the 2s bands of N, O and F, is left out, so its count can be short.", "Energies are from the Fermi level, and states are counted down to −12 eV, or −17 for Sn 5s and Ge 4s. A shell may have gaps between its marks, so its centre is a mean and needn't be a level. Weight in a distant band can pull a mark far out, and the centre too.", "Densities of states are of both spins, and are converged to about 5%, except beside narrow peaks and in dips. Those at the Fermi level are averaged over about 0.1 eV, so beside a steep edge they take in its tail.", "The rest of the states lies in shells that aren't named, such as most elements' outer s, or in no orbital, as between the atoms. Most metals' empty p shells aren't projected on, so their neighbours' counts and shares take in part of that weight.", "The empty d shell of Ca is projected on for the shares, and not for the counts.", "The d shell of Ca is wide enough to take in part of the neighbours' states, so its weight at the Fermi level can be too high.", "These states are calculated without spin–orbit coupling, which would split Sn 5p."], "structure": {"cell": {"a": 4.781, "b": 23.637, "c": 4.848}, "sites": [["Ca", "2a", 0, 0, 0], ["Ca", "4i", 0, 0.2017, 0], ["Ca", "4i", 0, 0.3994, 0], ["Ca", "4j", 0, 0.0992, 0.5], ["Sn", "2c", 0.5, 0, 0.5], ["Ge", "4j", 0, 0.2853, 0.5], ["N", "4i", 0, 0.1062, 0]], "relaxed_in": "r²SCAN", "starting_structure": "a calculated one from the Open Quantum Materials Database"}, "values": {"filled_shells": {"Sn 5s": {"electrons_per_atom": 1.7, "centre_eV": -6.56, "lower_mark_eV": -6.9, "upper_mark_eV": -5.4}, "Sn 5p": {"electrons_per_atom": 4.4, "centre_eV": -0.99, "lower_mark_eV": -2.3, "upper_mark_eV": -0.3}, "Ge 4s": {"electrons_per_atom": 1.7, "centre_eV": -8.04, "lower_mark_eV": -9.5, "upper_mark_eV": -5.1}, "Ge 4p": {"electrons_per_atom": 3.5, "centre_eV": -1.97, "lower_mark_eV": -4.2, "upper_mark_eV": -0.7}, "N 2p": {"electrons_per_atom": 4.9, "centre_eV": -1.95, "lower_mark_eV": -2.8, "upper_mark_eV": -1.2}}, "states_at_the_fermi_level_per_eV_per_atom": 0.19, "mean_states_per_eV_per_atom_in_ranges_from_the_fermi_level": {"−1.5 to 0 eV": 0.58, "−0.3 to 0 eV": 0.29, "0 to 0.3 eV": 0.12, "0 to 1.5 eV": 0.24}, "shares_at_the_fermi_level_percent": {"Ca 3d": 32, "Sn 5p": 31, "Ge 4p": 25, "N 2p": 4, "Ge 4s": 4, "the rest": 4}, "states_at_the_fermi_level_per_eV_per_atom_of_its_element": {"Ca 3d": 0.11, "Sn 5s": 0.003, "Sn 5p": 0.71, "Ge 4s": 0.042, "Ge 4p": 0.29, "N 2p": 0.045}}, "ground_state": {"method": "r²SCAN", "program": "our DFT code", "energy_above_hull_meV_per_atom": 13, "magnetic_order": "none"}, "notes_on_the_results": {"notes": ["Within 1.5 eV of the Fermi level the density of states, per eV and atom and averaged over about 0.1 eV, is highest (1.14) at the lower end of that range. Within 1.5 eV of the Fermi level it is lowest (0.068) at +0.35 eV."]}, "run_times": {"this_property": ["Our DFT code, r²SCAN single point with density of states, 2 runs (12 atoms, 8×8×8 k-mesh, 14×14×14 k-mesh for the density of states): 46 to 61 s each on 16 vCPUs (AMD EPYC).", "Of these, the runs added for the analysis of the shells (methods run: r²SCAN) used 12 vCPU-minutes.", "Of these, the runs added for the analysis of the Fermi level (methods run: r²SCAN) used 16 vCPU-minutes.", "A calculation may also rest on runs that weren't added for it."]}}